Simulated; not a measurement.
{"formula": "La10Sn3P3", "space_group": "P-62m", "property": "electric field gradients and quadrupole couplings", "method": {"name": "r²SCAN", "program": "dft", "known_error": "In our tests on 74 crystals, 83 quadrupole couplings of various elements lay typically 10% from the measured ones, and within 25% four times in five, though small ones can be far off."}, "notes": ["The gradients are for atoms at rest. Vzz is the tensor's principal value of largest size. A coupling is the size of eQVzz/h, for the isotope's tabulated quadrupole moment Q (Stone, IAEA, INDC(NDS)-0833, 2021). A site's number counts its element's sites in the structure's order.", "Spin–orbit coupling is left out, which can move the gradients at and beside Sn. In our tests it moved some heavy elements' by next to nothing, and Bi's in Bi₂Se₃ by over half."], "caution": "Some of these results are doubtful; see the notes after them.", "structure": {"cell": {"a": 9.209, "c": 6.724}, "sites": [["La", "3f", 0.2547, 0, 0], ["La", "3g", 0.7513, 0, 0.5], ["La", "4h", "1/3", "2/3", 0.2776], ["Sn", "3f", 0.6102, 0, 0], ["P", "3g", 0.3734, 0, 0.5]], "relaxed_in": "r²SCAN", "starting_structure": "a guess, made by putting other elements into a known structure and scaling its cell"}, "values": {"sites": {"La1": {"Vzz_1e21_V_per_m2": -10.4, "asymmetry": 0.51, "Vzz_axis": "at right angles to c (towards a neighbouring Sn)", "isotope": "139La", "quadrupole_coupling_size_MHz": 51.9, "highest_NQR_line_MHz": 10.8}, "La2": {"Vzz_1e21_V_per_m2": -10.9, "asymmetry": 0.56, "Vzz_axis": "at right angles to c (towards a neighbouring P)", "isotope": "139La", "quadrupole_coupling_size_MHz": 54.3, "highest_NQR_line_MHz": 11.3}, "La3": {"Vzz_1e21_V_per_m2": 13.4, "asymmetry": 0.0, "Vzz_axis": "along c (towards a neighbouring La)", "isotope": "139La", "quadrupole_coupling_size_MHz": 66.7, "highest_NQR_line_MHz": 14.3}, "Sn": {"Vzz_1e21_V_per_m2": 5.96, "asymmetry": 0.16}, "P": {"Vzz_1e21_V_per_m2": 1.84, "asymmetry": 0.94}}}, "ground_state": {"method": "r²SCAN", "program": "dft", "energy_above_hull_meV_per_atom": 123, "magnetic_order": "none"}, "notes_on_the_results": {"notes": ["At Sn and P, a coarser mesh of k-points may change the gradient by up to a quarter, or by 0.04 × 10²¹ V/m² where it is small.", "Where the asymmetry is near 1, Vzz's sign and axis say little."]}, "run_times": {"this_property": ["r²SCAN single point with electric field gradients, 2 runs (16 atoms): 21 s (288 k-points) and 31 s (490 k-points) on 16 vCPUs (AMD EPYC)."]}}